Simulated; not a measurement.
{"formula": "In3GaO6", "space_group": "Ia-3", "property": "self-trapping of a carrier as a small polaron", "of": {"carrier": "electron"}, "method": {"name": "r²SCAN supercell at one k-point, searched from several distortions in PBEsol, with the carrier's self-interaction avoided by taking its energy from an orbital of the distorted, neutral cell and its forces from a run with a twentieth of it", "program": "VASP 6.6.1, with our DFT code for the permittivities", "known_error": "In 34 cases in oxides and halides, of which only three were free holes, it agreed with measurement on whether a carrier traps itself."}, "notes": ["A starting distortion around a single atom was calculated for In, and for no other element.", "The remaining notes are on the crystal's structure and ground state.", "The gap of an oxide of Zn, Cd, In or tetravalent Sn in r²SCAN is often half the real one."], "caution": "The crystal's structure or ground state is in some doubt; see the notes after the results.", "structure": {"cell": {"a": 9.935}, "sites": [["In", "24d", 0.2864, 0, 0.25], ["Ga", "8a", 0, 0, 0], ["O", "48e", 0.0868, 0.1331, 0.6291]], "relaxed_in": "r²SCAN", "starting_structure": "an ordered model of a disordered alloy, made by putting other elements into a structure from the Materials Project or the Crystallography Open Database and relaxing it with the learned potential PET-OMat"}, "values": {"trapping_energy_eV": 0.0}, "ground_state": {"method": "r²SCAN", "program": "our DFT code", "energy_above_hull_meV_per_atom": 39, "magnetic_order": "none"}, "notes_on_the_results": {"notes": ["The supercell has 80 atoms, and its images lie 9.9 Å apart. In that cell, at one mean-value k-point, away from Γ, VASP relaxed two starting distortions with PBEsol, in which none bound the electron, and then the likeliest of them with r²SCAN. In r²SCAN, at that k-point, the undistorted cell's lowest empty orbital is 50% on O, 37% on In and 13% on Ga, counting only what lies within spheres about the atoms, which would miss much of it if it is s-like.", "No self-trapped electron was found. From the likeliest starting structure it spread too far to count as localised in both functionals, even when the forces that it exerts on the atoms were artificially increased. So the trapping energy is given as 0. A large polaron, wider than the cell, isn't ruled out.", "The remaining notes are on the crystal's structure and ground state.", "Another structure of this formula, one from Alexandria in space group R-3, lies 19 meV per atom below the crystal."]}, "run_times": {"this_property": ["Our DFT code, r²SCAN single point (40 atoms, 3×3×3 k-mesh): 15 s on 4 vCPUs (Intel Xeon Platinum 8259CL).", "Our DFT code, r²SCAN DFPT Γ-point phonons, permittivity and Born charges with their ground state (40 atoms, 32 k-points, 32-point k-mesh for the density and further k-points of its own for the field's response): 2.5 min on 16 vCPUs (AMD EPYC).", "pydefect, finite-size charge corrections: 3 s on 4 vCPUs (AMD EPYC)."]}}